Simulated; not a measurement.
{"step": "HN(CH3)2* → N(CH3)2* + H*", "face": "W(110)", "about": "Part of a network of reactions for the thermal atomic layer deposition of W on itself. The slab was cut from the crystal at rev-vdW-DF2's lattice (a = 3.172 Å), and is 6.7 Å thick, with its lowest 50% of atoms held. In rev-vdW-DF2's tests of this slab with Cl, CO and an adatom, a finer k-mesh than the energies' moved an energy of adsorption by up to 0.04 eV (2.1%), a wider cell (where the site was the same) by 0.010 eV (0.5%), and more held layers by 0.02 eV (0.8%), where the percentages are of those energies' mean size.", "method": "Plane-wave PAW DFT in our DFT code. rev-vdW-DF2 made the structures and vibrations, from starts that learned potentials proposed, and r²SCAN+rVV10, optB88-vdW and RPBE are single points on those structures. optB88-vdW is close kin to rev-vdW-DF2, so their agreement shows little, and RPBE has no dispersion, so it binds large fragments too weakly. A star marks what is adsorbed. Each fragment is alone in its cell on a clean face, where a film that grows is crowded and rough. Energies are electronic, with no zero-point energy unless they say so. The slab is W64, with its lowest 32 atoms held, in a cell of 1.14 nm² by 25 Å, with a dipole correction. Its k-mesh is 3×3 for structures and 3×3 for energies, which are extrapolated from a Gaussian smearing of 0.2 eV. Each energy had a search for lower electronic states. rev-vdW-DF2's also tested for a magnet, and the other methods have spin only where it found one. Wavenumbers are with the slab held still, so by the reduced mass the stretch of a bond to one of its atoms is too low, by up to about half where that atom is much the lighter. Reactants and products are each at their lowest found, and apart, from runs that aren't among those timed here. Free molecules and solids were relaxed in rev-vdW-DF2 too, in cells and meshes of their own, and each method has one cutoff for them and the slab. Atoms count as bonded within 1.22 times the sum of their covalent radii plus 0.1 Å, and hollows of different stacking aren't told apart.", "search": "The learned potential PET-MAD began 18 scans and 40 guesses with the bonds half made, and refined the lowest, which it also tried at 24 other places. Another learned potential climbed from 32 copies of the lowest tops. DFT tried 3 of the lowest paths, and a lower one may exist. Moves between sites and conformers are taken to be faster than the step. One calculator jumped between all these structures, which is the likely cause of any warning on its trajectory's energy.", "known_errors": ["Against 15 barriers of small molecules on Ru, Rh, Ir and NiAl, derived from measurements (three are those of functionals that match molecular beams, one of them RPBE), the mean absolute error was 0.41 eV (46% of the mean size) in rev-vdW-DF2, 0.50 (55%) in r²SCAN+rVV10, 0.35 (39%) in optB88-vdW and 0.16 (18%) in RPBE. On average rev-vdW-DF2 put the 7 from the gas 0.56 eV (77%) too low, the 5 splittings on the surface 0.29 eV (31%) too low and the 3 recombinations 0.28 eV (22%) too high. In rev-vdW-DF2, 29 differences between them of over 0.2 eV (0.87 on average) were 58% off, and 86% had the right sign. So rev-vdW-DF2 missed our pass mark (0.2 eV and 25%, with differences under 50% off and 85% right in sign). RPBE met it. Trends between faces are barely tested. No measured case had a halogen, a precursor or a large ligand, or was on Mo or a silicide.", "A random 162 steps were searched again on PET-MAD alone, about three times as hard and from another seed. In rev-vdW-DF2 its top was over 0.1 eV lower (about 14% of a typical barrier) in 24, and that much higher in 11. Only 10 of the lower ones were converged saddles that lead to the products, and those were at most 0.5 eV lower.", "As a test of the program alone, VASP made r²SCAN+rVV10 single points on the same structures for 1099 steps of smaller fragments without spin. Its barriers differed from our DFT code's by a mean 0.004 eV (0.6% of their mean size), and by at most 0.03."], "outcome": "The top is a saddle that was converged on DFT's forces, with a negative curvature along its mode. DFT relaxations from its two sides gave the structures before and after it. Those could stop at 0.05 eV/Å, so either may be a shelf and no true minimum.", "top_above_the_reactants_eV": {"rev-vdW-DF2": 0.81, "r²SCAN+rVV10": 0.85, "optB88-vdW": 0.87, "RPBE": 0.89, "range": "0.08 eV, 9% of their mean size (0.06 eV without RPBE)"}, "top_above_the_free_molecule_eV": {"rev-vdW-DF2": -0.6, "r²SCAN+rVV10": -0.72, "optB88-vdW": -0.56, "RPBE": 0.32, "range": "1.04 eV, 189% of their mean size (0.16 eV without RPBE)", "signs": "differ, but only by RPBE's"}, "reaction_energy_eV": {"rev-vdW-DF2": -0.73, "r²SCAN+rVV10": -0.87, "optB88-vdW": -0.68, "RPBE": -0.49, "range": "0.38 eV, 55% of their mean size (0.19 eV without RPBE)", "signs": "agree"}, "rates": {"about": "By transition-state theory, at kT/h over the highest in free energy of the top and the two sides, with no tunnelling, diffusion or count of equivalent paths. Where two fragments meet, a constant is per site, and is to be multiplied by both coverages. The adsorbate's atoms vibrate harmonically on a rigid slab, with imaginary modes and those under 50 cm⁻¹ raised to that, which understates the entropy of what is loosely bound.", "°C": [200, 300, 400], "forward": {"rev-vdW-DF2_zero_point_change_to_the_top_eV": -0.25, "rev-vdW-DF2_prefactor_over_the_top_at_300_°C_per_s": "1.1e+13", "log10_rate_constant_per_s": {"rev-vdW-DF2": [7.1, 8.2, 9.0], "r²SCAN+rVV10": [6.6, 7.8, 8.7], "optB88-vdW": [6.4, 7.6, 8.5], "RPBE": [6.2, 7.5, 8.4], "range": [0.9, 0.7, 0.6], "range_without_RPBE": [0.7, 0.6, 0.5]}}, "backward": {"rev-vdW-DF2_zero_point_change_to_the_top_eV": -0.05, "rev-vdW-DF2_prefactor_over_the_top_at_300_°C_per_s": "4.7e+13", "log10_rate_constant_per_s": {"rev-vdW-DF2": [-2.3, 0.5, 2.5], "r²SCAN+rVV10": [-4.2, -1.0, 1.2], "optB88-vdW": [-2.4, 0.5, 2.5], "RPBE": [-0.6, 2.0, 3.8], "range": [3.6, 3.0, 2.6], "range_without_RPBE": [1.9, 1.5, 1.3]}}, "from_the_gas": {"about": "Of an ideal gas that is trapped at every collision, and then either leaves or takes this step, on 15 sites a nm².", "collisions_per_site_and_s_at_10_Pa": [12000.0, 11000.0, 10000.0], "log10_chance_per_collision": {"rev-vdW-DF2": [0.0, 0.0, 0.0], "r²SCAN+rVV10": [0.0, 0.0, 0.0], "optB88-vdW": [0.0, 0.0, 0.0], "RPBE": [-5.7, -5.3, -4.9], "range": [5.7, 5.3, 4.9], "range_without_RPBE": [0.0, 0.0, 0.0]}}}, "in_rev-vdW-DF2": {"apart": {"HN(CH3)2*": "N to 1 W", "N(CH3)2*": "N to 2 W", "H*": "H to 3 W"}, "along_the_path": {"before": {"eV_against_the_top_on_the_structures_mesh": -0.81, "parting_N5–H6_Å": 1.03, "bonded": "N to 1 W"}, "top": {"eV_against_the_top_on_the_structures_mesh": 0.0, "parting_N5–H6_Å": 1.45, "bonded": "N to 1 W; H to 1 W"}, "after": {"eV_against_the_top_on_the_structures_mesh": -1.56, "parting_N5–H6_Å": 3.05, "bonded": "N to 2 W; H to 3 W"}}, "at_the_top": {"bonds_to_the_slab_Å": {"N5–W(s)": [2.12], "H6–W(s)": [1.99]}, "own_bonds_Å": {"C1–N5": 1.46, "N5–C7": 1.45}, "bader_charge_e": -0.37, "bader_charges_e": {"C1": 0.32, "N5": -1.03, "C7": 0.32}, "work_function_eV": {"clean": 5.02, "with_it": 4.33}, "d_band_centre_of_the_bonded_atoms_when_clean_eV": 0.0, "largest_move_of_a_slab_atom_Å": 0.15, "wavenumbers_cm-1": "1293i 57 74 96 175 203 252 279 314 510 756 896 1021 1060 1083 1142 1180 1251 1365 1384 1399 1411 1416 1429 2788 2858 2912 2925 2953 2954", "structure_Å": "C1 0.00 0.00 3.10; H2 -0.96 -0.51 3.27; H3 0.68 -0.71 2.59; H4 0.44 0.27 4.07; N5 -0.19 1.18 2.26; H6 1.01 1.55 1.54; C7 -0.59 2.36 3.02; H8 -0.05 2.42 3.98; H9 -1.68 2.35 3.22; H10 -0.36 3.27 2.43; W(s) -0.31 1.04 0.15"}}, "notes": ["No barrier was sought between the gas and its adsorbed state."], "run_times": ["a search for a fragment's poses with the learned potential PET-MAD (74 atoms): 236 s on 16 vCPUs (Intel Xeon).", "a search for a step's saddles with the learned potential PET-MAD (74 atoms): 310 s on 16 vCPUs (AMD EPYC).", "rev-vdW-DF2 search for a saddle and its ends in our DFT code, with the learned potential PET-MAD choosing the steps, 2 runs (74 atoms): 1,152 to 2,659 s each on 16 vCPUs (AMD EPYC, Intel Xeon).", "rev-vdW-DF2 relaxation of a slab in our DFT code (64 atoms): 78 s on 16 vCPUs (Intel Xeon).", "rev-vdW-DF2 single point on a slab in our DFT code, with a search for lower electronic states, 3 runs (64 to 74 atoms): 122 to 408 s each on 16 vCPUs (AMD EPYC, Intel Xeon).", "r²SCAN+rVV10 single point on a slab in our DFT code, with a search for lower electronic states, 2 runs (64 to 74 atoms): 151 to 244 s each on 16 vCPUs (AMD EPYC, Intel Xeon).", "optB88-vdW single point on a slab in our DFT code, with a search for lower electronic states, 2 runs (64 to 74 atoms): 45 to 93 s each on 16 vCPUs (AMD EPYC, Intel Xeon).", "RPBE single point on a slab in our DFT code, with a search for lower electronic states, 2 runs (64 to 74 atoms): 29 to 59 s each on 16 vCPUs (AMD EPYC, Intel Xeon).", "searches for saddles and their ends with a learned potential, and not DFT (74 atoms): 15 s on one shared H100.", "rev-vdW-DF2 force constants of an adsorbate by finite differences in our DFT code, 2 runs (74 atoms): 957 to 3,019 s each on 16 vCPUs (AMD EPYC, Intel Xeon)."]}